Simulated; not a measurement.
{"formula": "Ba4PbTi3O12", "space_group": "Im-3m", "property": "effective masses", "method": {"name": "r²SCAN without spin–orbit coupling or phonons, as the bare bands' conductivity masses, averaged over each edge's carriers at 300 K", "program": "The DFT code and BoltzTraP2 26.3.1", "known_error": "In our tests against HSE06 with spin–orbit coupling, r²SCAN's mean masses were 8% off for the electrons of 12 semiconductors and 13% off for the holes of nine, which were mostly too light."}, "notes": ["The distance to the next band is the least at one k-point, among the states within 0.1 eV of the edge.", "Spin–orbit coupling on its heavy atoms can change the masses markedly.", "The calculated cell is nearly 4 copies of a smaller one. That folds the bands, so the next band can be the same one, brought from another wavevector.", "The remaining notes are on the crystal's structure and ground state.", "The gap in r²SCAN is typically 20 to 30% too narrow, by our tests."], "values": {"electron_mass_mₑ": 0.39, "electron_density_of_states_mass_mₑ": 0.39, "effective_density_of_conduction_states_at_300_K_per_cm3": 6.1e+18, "distance_to_the_next_conduction_band_eV": 0.77, "hole_mass_mₑ": 2.3, "hole_density_of_states_mass_mₑ": 6.1, "effective_density_of_valence_states_at_300_K_per_cm3": 3.8e+20, "distance_to_the_next_valence_band_eV": 0.0}, "structure": {"cell": {"a": 8.13}, "sites": [["Ba", "8c", 0.25, 0.25, 0.25], ["Pb", "2a", 0, 0, 0], ["Ti", "6b", 0, 0.5, 0.5], ["O", "12d", 0.25, 0, 0.5], ["O", "12e", 0.2628, 0, 0]], "relaxed_in": "r²SCAN", "starting_structure": "a calculated one from the Alexandria database"}, "ground_state": {"method": "r²SCAN", "program": "dft", "energy_above_hull_meV_per_atom": 20, "magnetic_order": "none"}, "notes_on_the_results": {"notes": ["Three bands meet at the valence top, to within 5 meV."]}, "run_times": {"this_property": ["r²SCAN single point with band energies (20 atoms, 32 k-points, bands at 16 k-points): 12 s on 4 vCPUs (Intel Xeon).", "r²SCAN single point with band energies, 5 runs (20 atoms, 32 k-points): from 10 s (bands at 80 k-points) to 31 s (bands at 320 k-points) on 16 vCPUs, summing to 92 s.", "BoltzTraP2, band interpolation and Boltzmann transport (20 atoms, 7 bands, 369 irreducible k-points): 12 s on 4 vCPUs (Intel Xeon).", "Together these used 26 vCPU-minutes."]}}